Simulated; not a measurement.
{"formula": "V6RuIr5", "space_group": "Cmmm", "property": "Mössbauer parameters", "of": {"nucleus": "99Ru"}, "method": {"name": "r²SCAN", "program": "dft", "known_error": "In our tests its isomer shifts missed 11 measured ones by 0.06 mm/s on average, of a range of 1.9."}, "notes": ["The parameters are for atoms at rest. Velocities are for the γ ray of 89.4 keV. The coupling is eQVzz, for the excited level's tabulated quadrupole moment Q of +231 mb (Stone, IAEA, INDC(NDS)-0833, 2021).", "The hyperfine field rests on the calculated magnetic order, leaves out its orbital and dipolar parts, which can be as large, and isn't given as a value. In our tests on two oxides, with parallel spins, it was 0.9 and 2.9 times the measured one.", "The isomer shift is against Ru metal, from the density at the nucleus by a straight line that is fitted to the measured shifts of 11 sites. Four of those are complex ions, which we calculated in salts of our own choice. We haven't compared this nucleus's calculated couplings with measured ones.", "Spin–orbit coupling is left out, which can move the gradients at and beside Ir. In our tests it moved some heavy elements' by next to nothing, and Bi's in Bi₂Se₃ by over half.", "The gradients are those of the magnetic state, whose order, uneven filling of the orbitals or slight distortion can give a site a gradient or an asymmetry that the structure's symmetry forbids.", "The remaining notes are on the crystal's structure and ground state.", "r²SCAN can give a metal moments that are too large, or that the real one lacks, and can choose the wrong order."], "caution": "The crystal's structure or ground state is in some doubt; see the notes after the results.", "values": {"sites": {"Ru": {"isomer_shift_mm_per_s": 0.05, "quadrupole_coupling_mm_per_s": 0.45, "Vzz_1e21_V_per_m2": 5.84, "asymmetry": 0.24, "Vzz_axis": "along c", "contact_hyperfine_field_T": null}}}, "structure": {"cell": {"a": 3.913, "b": 11.743, "c": 7.163}, "sites": [["V", "4k", 0, 0, 0.2464], ["V", "8n", 0, 0.3335, 0.2491], ["Ru", "2b", 0.5, 0, 0], ["Ir", "2c", 0.5, 0, 0.5], ["Ir", "4i", 0, 0.1671, 0], ["Ir", "4j", 0, 0.1665, 0.5]], "relaxed_in": "r²SCAN", "starting_structure": "a calculated one from the Alexandria database"}, "ground_state": {"method": "r²SCAN", "program": "dft", "energy_above_hull_meV_per_atom": 64, "magnetic_order": "antiferromagnetic", "kind_of_order_is_decided_in_this_method": false}, "notes_on_the_results": {"notes": ["At Ru the calculation gives a contact hyperfine field of zero.", "By Löwdin's projections, Ru's d orbitals hold 7.37 electrons, and dxy + dx²−y² − (dxz + dyz)/2 − dz² is −0.06, with z along the axis of Vzz. These counts move charge from anions to cations, so they compare only between sites with like neighbours, and to about 0.03 electron. A positive imbalance makes Vzz more positive, but uneven p orbitals, which aren't counted, often outweigh it.", "The remaining notes are on the crystal's structure and ground state.", "The magnetic order is undecided, since the lowest states are too close to rank with confidence."]}, "run_times": {"this_property": ["r²SCAN single point with electric field gradients, 2 runs (24 atoms, spin-polarised): 1.9 min (270 k-points) and 3.5 min (576 k-points) on 16 vCPUs (Intel Xeon).", "r²SCAN single point (24 atoms, 320 k-points, spin-polarised): 2.7 min on 16 vCPUs (Intel Xeon).", "Together these used 2.2 vCPU-hours."]}}